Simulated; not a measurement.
{"formula": "Nb5Ir", "space_group": "Cmmm", "property": "electric field gradients and quadrupole couplings", "method": {"name": "r²SCAN", "program": "dft", "known_error": "These runs use's own PAW data, which differ from the ground state's."}, "notes": ["The gradients are for atoms at rest. Vzz is the tensor's principal value of largest size. A coupling is the size of eQVzz/h, for the isotope's tabulated quadrupole moment Q (Stone, IAEA, INDC(NDS)-0833, 2021). A site's number counts its element's sites in the structure's order.", "Spin–orbit coupling is left out, which can move the gradients at and beside Ir. In our tests it moved some heavy elements' by next to nothing, and Bi's in Bi₂Se₃ by over half."], "caution": "Some of these results are doubtful; see the notes after them.", "structure": {"cell": {"a": 4.569, "b": 9.817, "c": 4.599}, "sites": [["Nb", "2a", 0, 0, 0], ["Nb", "4i", 0, 0.3351, 0], ["Nb", "4j", 0, 0.1638, 0.5], ["Ir", "2c", 0.5, 0, 0.5]], "relaxed_in": "r²SCAN", "starting_structure": "a calculated one from the Alexandria database"}, "values": {"sites": {"Nb1": {"Vzz_1e21_V_per_m2": -8.23, "asymmetry": 0.06, "isotope": "93Nb", "quadrupole_coupling_size_MHz": 63.7, "highest_NQR_line_MHz": 10.6}, "Nb2": {"Vzz_1e21_V_per_m2": 2.18, "asymmetry": 0.9, "isotope": "93Nb", "quadrupole_coupling_size_MHz": 16.9, "highest_NQR_line_MHz": 2.62}, "Nb3": {"Vzz_1e21_V_per_m2": -3.87, "asymmetry": 0.88, "isotope": "93Nb", "quadrupole_coupling_size_MHz": 29.9, "highest_NQR_line_MHz": 4.66}, "Ir": {"Vzz_1e21_V_per_m2": 8.49, "asymmetry": 0.73, "Vzz_axis": "along b", "isotope": "191Ir", "quadrupole_coupling_size_MHz": 168, "highest_NQR_line_MHz": 91.0}}}, "ground_state": {"method": "r²SCAN", "program": "dft", "energy_above_hull_meV_per_atom": 27, "magnetic_order": "none"}, "notes_on_the_results": {"notes": ["By Löwdin's projections in the DFT code, Ir's d orbitals hold 7.77 electrons, and dxy + dx²−y² − (dxz + dyz)/2 − dz² is +0.06, with z along the axis of Vzz. These counts move charge from anions to cations, so they compare only between sites with like neighbours, and to about 0.03 electron. A positive imbalance makes Vzz more positive, but uneven p orbitals, which aren't counted, often outweigh it.", "The gradient at Ir is less sure than the known error says.", "At Nb1, Nb2 and Nb3, a coarser mesh of k-points may change the gradient by up to a quarter, or by 0.04 × 10²¹ V/m² where it is small.", "Where the asymmetry is near 1, Vzz's sign and axis say little."]}, "run_times": {"this_property": ["r²SCAN single point with electric field gradients (6 atoms, 3,888 k-points): 72 s on 4 vCPUs (Intel Xeon).", "r²SCAN single point with electric field gradients on a coarser k-mesh as a check (6 atoms, 1,890 k-points): 38 s on 4 vCPUs (Intel Xeon).", "r²SCAN single point (6 atoms, 900 k-points): 19 s on 4 vCPUs (AMD EPYC).", "Together these used 8.6 vCPU-minutes."]}}